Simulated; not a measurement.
{"formula": "Sr2SeO5", "space_group": "I4mm", "property": "surface energy and band edges", "of": {"face": "(2 1 1)", "terminations": ["O, with Se at 0.39 Å beneath it as cut", "SrO, with O at 0.19 Å and O at 0.86 Å beneath it as cut"]}, "method": {"name": "r²SCAN on a slab", "program": "dft"}, "notes": ["The cut parts a slightly buckled plane of atoms, and a face that ends in the whole plane can have very different values.", "The cut breaks 22.4 Sr–O (2.58 to 2.89 Å) and 4.1 Se–O (1.66 to 1.77 Å) bonds per nm², for the two new faces together.", "The slab's two sides differ, so its energy and stress are their means, and any pair of numbers is in the order of the terminations.", "The slab is bare and stoichiometric. A learned potential (PET-OMat) chose its cut and starting positions, from which r²SCAN relaxed it, with its middle held.", "The remaining notes are on the crystal's structure and ground state.", "The gap in r²SCAN is typically 20 to 30% too narrow, by our tests."], "caution": "Some of these results are doubtful; see the notes after them.", "values": {"mean_surface_energy_J_per_m2": null, "ionisation_energy_eV": null, "electron_affinity_eV": null}, "structure": {"cell": {"a": 5.742, "c": 7.209}, "sites": [["Sr", "4b", 0, 0.5, 0], ["Se", "2a", 0, 0, 0.2314], ["O", "2a", 0, 0, 0.0017], ["O", "8c", 0.2128, 0.2128, 0.2826]], "relaxed_in": "r²SCAN", "starting_structure": "a calculated one from the Alexandria database", "slab": {"atoms": 64, "thickness_A": 19.4, "surface_cell": {"a": 5.43, "b": 9.22, "gamma": 79.1}}}, "ground_state": {"method": "r²SCAN", "program": "dft", "energy_above_hull_meV_per_atom": 89, "magnetic_order": "none"}, "notes_on_the_results": {"notes": ["More than 3.5 Å below the face, neighbouring atoms move 1.2 Å against each other as the slab relaxes, so it may no longer be a piece of this crystal. So its figures are unreliable, and none is given as a value."], "on_the_method": {"known_error": "None applies, since it gives no value."}}, "run_times": {"this_property": ["The learned potential PET-OMat, first guess at the structure, which DFT may not use (8 atoms): 10 s on 4 vCPUs (AMD EPYC).", "The learned potential PET-OMat, screening and relaxations of candidate slabs, 4 runs (at most 128 atoms): from 2.3 min (1 face) to 11 min (12 faces) on 16 vCPUs (AMD EPYC), summing to 20 min.", "r²SCAN single point, 9 runs (cell with vacuum): from 24 s (48 atoms, 9 k-points) to 5.3 min (72 atoms, 48 k-points) on 16 vCPUs, summing to 13 min.", "r²SCAN single point, 5 runs: from 11 s (8 atoms, 120 k-points) to 2.2 min (8 atoms, 1,728 k-points) on 4 vCPUs, summing to 3.2 min.", "r²SCAN relaxation in a fixed cell, 5 runs (6 k-points, cell with vacuum): from 34 s (40 atoms, 7 steps) to 1.8 min (72 atoms, 9 steps) on 16 vCPUs (Intel Xeon), summing to 5.9 min.", "r²SCAN single point with band energies, 2 runs (cell with vacuum): 1.8 min (64 atoms, 12 k-points, bands at 22 k-points) and 1.9 min (72 atoms, 9 k-points, bands at 17 k-points) on 16 vCPUs (Intel Xeon).", "r²SCAN single point with band energies, 2 runs (8 atoms, bands at 1 k-point): 4 s (5×5×5 k-mesh) and 8 s (75 k-points) on 4 vCPUs.", "HSE06 single point with band energies (8 atoms, 5×5×5 k-mesh, bands at 2 k-points): 21 s on 16 vCPUs (Intel Xeon).", "Together these used 12 vCPU-hours.", "These runs were for 4 cuts of its faces together."]}}